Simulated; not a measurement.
{"formula": "Ti2WSi2", "space_group": "P4/mbm", "property": "plasma frequency and Fermi velocity", "method": {"name": "r²SCAN", "program": "The DFT code and BoltzTraP2 26.3.1", "known_error": "In our tests on 28 metals, its plasma frequencies missed the measured ones by 13% in the median and were mostly too high, most of all in the magnets Fe and FeSn, at 1.7 and 2.6 times the measured."}, "notes": ["BoltzTraP2 interpolated the bands from 140 irreducible k-points. The sums over the Fermi surface are at 300 K, without spin–orbit coupling. The plasma frequency is Drude's, unscreened. All electrons are taken to have one mean free path λ, which isn't calculated. Correlations that make electrons heavier are left out."], "values": {"plasma_frequency_eV": 2.8, "rms_fermi_velocity_1e5_m_per_s": 3.8, "resistivity_times_mean_free_path_1e-16_ohm_m2": 24.9, "lowest_plasma_frequency_eV": 2.76, "highest_plasma_frequency_eV": 2.81, "resistivity_times_mean_free_path_along_best_axis_1e-16_ohm_m2": 24.1, "resistivity_times_mean_free_path_along_worst_axis_1e-16_ohm_m2": 25.4}, "structure": {"cell": {"a": 6.511, "c": 3.458}, "sites": [["Ti", "4g", 0.1724, 0.6724, 0], ["W", "2b", 0, 0, 0.5], ["Si", "4h", 0.3716, 0.8716, 0.5]], "relaxed_in": "r²SCAN", "starting_structure": "a calculated one from the Alexandria database"}, "ground_state": {"method": "r²SCAN", "program": "dft", "energy_above_hull_meV_per_atom": 0, "magnetic_order": "none"}, "notes_on_the_results": {"notes": ["The plasma frequency is 2.81 eV in the ab plane and 2.76 along c, with a root mean square of 2.80. On their own k-mesh, these sums have 0.30 states per eV and atom at the Fermi level.", "The resistivity times λ is 25.4 × 10⁻¹⁶ Ω m² in the ab plane and 24.1 along c, with a harmonic mean of 24.9."]}, "run_times": {"this_property": ["r²SCAN single point with band energies (10 atoms, 300 k-points, bands at 60 k-points): 13 s on 4 vCPUs (AMD EPYC).", "r²SCAN single point with band energies, 2 runs (10 atoms, 300 k-points): 7 s (bands at 140 k-points) and 10 s (bands at 320 k-points) on 16 vCPUs (AMD EPYC).", "BoltzTraP2, band interpolation and Boltzmann transport, 2 runs (10 atoms, 6 bands): 3 s (60 irreducible k-points) and 3 s (140 irreducible k-points) on 4 vCPUs (Intel Xeon).", "Together these used 5.8 vCPU-minutes."]}}